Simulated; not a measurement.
{"formula": "Tl2NiMn2O6", "space_group": "R-3", "property": "Bader charges", "method": {"name": "r²SCAN+U+rVV10 (U = 2.4 eV on Ni and 1.7 eV on Mn), with Bader's analysis of the density", "program": "our DFT code", "known_error": "In our tests on over 100 crystals, our DFT code's and VASP's mean charges of an element differed by 0.01 e in the median, and by about 0.3 e at most, in perchlorates, where our DFT code's match a calculation with all the electrons."}, "notes": ["A Bader charge is not an oxidation state: in a salt it's usually smaller, and in an alloy it also counts how the atoms share the space.", "Our own script averages the atoms' charges, and gives any maximum of the density on a bond between two like atoms of a non-metal or metalloid to those atoms.", "The values leave out spin–orbit coupling.", "The remaining notes are on the crystal's structure and ground state.", "In our tests on oxides, the gap in r²SCAN with a U missed measured ones by 0.5 eV on average, and was about as often too wide as too narrow.", "r²SCAN+U+rVV10 can choose the wrong magnetic order, or give one to a crystal that really has none."], "caution": "The crystal's structure or ground state is in some doubt; see the notes after the results.", "values": {"mean_charges_e": {"Tl": 0.73, "Ni": 1.25, "Mn": 1.99, "O": -1.12}, "mean_basin_volumes_Å3": {"Tl": 30.3, "Ni": 8.0, "Mn": 6.7, "O": 12.8}}, "structure": {"cell": {"a": 4.997, "c": 22.272}, "sites": [["Tl", "6c", 0, 0, 0.1275], ["Ni", "3a", 0, 0, 0], ["Mn", "6c", 0, 0, 0.3333], ["O", "18f", 0, 0.3545, 0.9542]], "relaxed_in": "r²SCAN+U+rVV10 (U = 2.4 eV on Ni and 1.7 eV on Mn)", "starting_structure": "a calculated one, made by putting other elements into a structure from the Materials Project or the Crystallography Open Database and relaxing it with the learned potential PET-OMat"}, "ground_state": {"method": "r²SCAN+U+rVV10", "program": "our DFT code", "energy_above_hull_meV_per_atom": 8, "magnetic_order": "ferrimagnetic", "kind_of_order_is_decided_in_this_method": false}, "notes_on_the_results": {"notes": ["The remaining notes are on the crystal's structure and ground state.", "The magnetic order is undecided, since the lowest states are too close to rank with confidence.", "The gap depends on the order: in r²SCAN+U+rVV10 and on the same k-points, another state, with opposed spins and no net moment, has a gap that is 0.15 eV wider."]}, "run_times": {"this_property": ["Our DFT code, r²SCAN+U+rVV10 single point with Bader charges (11 atoms, 256 k-points, spin-polarised): 26 s on 16 vCPUs (Intel Xeon)."]}}